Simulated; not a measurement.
{"formula": "ZnCo2Se4", "space_group": "Fd-3m", "property": "Seebeck coefficient against doping and temperature", "of": {"carriers": "electrons"}, "method": {"name": "Boltzmann equation at a constant relaxation time, on r²SCAN's bands with spin–orbit coupling", "program": "The DFT code and BoltzTraP2 26.3.1", "known_error": "In our tests on 18 doped crystals with gaps under 1 eV in r²SCAN, it missed 76 measured coefficients by 24 μV/K in the median, and nine in ten by under 100."}, "notes": ["BoltzTraP2 interpolated the bands from 76 k-points that symmetry leaves distinct, and misses further points near the edges by about 1 meV.", "The undoped values hang on the gap, and the coefficient above all on the assumption that electrons and holes have the same relaxation time.", "Each mass is that of one parabolic band with as many electrons and the same conductivity or Seebeck coefficient. Those are of the electrons alone, and count the undoped crystal's own among them.", "While one sign of carrier conducts, the coefficient depends on how the relaxation time changes with energy, and not on its length. The second set of values has scattering in proportion to the density of states, which in doped crystals missed measurements by more, nearly always falling short, and sometimes had the wrong sign.", "Doping only moves the Fermi level in the static crystal's bands, which is crude at 10²¹ per cm³. Phonon drag and polarons are left out, and whether the crystal can be so doped or so heated isn't calculated."], "caution": "Some of these results are doubtful; see the notes after them.", "structure": {"origin_choice": 2, "cell": {"a": 10.116}, "sites": [["Zn", "8a", 0.125, 0.125, 0.125], ["Co", "16d", 0.5, 0.5, 0.5], ["Se", "32e", 0.2644, 0.2644, 0.2644]], "relaxed_in": "r²SCAN", "starting_structure": "a calculated one from the Alexandria database"}, "values": {"net_doping_per_cm3": [1e+18, 1e+19, 1e+20, 1e+21], "seebeck_coefficient_microvolt_per_K": {"300 K": [-594, -412, -227, -89], "600 K": [-175, -292, -321, -153], "900 K": [-126, -147, -266, -193]}, "seebeck_coefficient_with_scattering_by_density_of_states_microvolt_per_K": {"300 K": [-520, -339, -163, -44], "600 K": [-60, -181, -246, -89], "900 K": [-11, -29, -160, -131]}, "conductivity_over_relaxation_time_1e18_per_ohm_m_s": {"300 K": [0.036, 0.34, 3.3, 31], "600 K": [0.52, 0.64, 3.1, 29], "900 K": [2.7, 2.7, 4.0, 26]}, "undoped_seebeck_coefficient_microvolt_per_K": {"300 K": -272, "600 K": -159, "900 K": -124}, "undoped_seebeck_coefficient_with_scattering_by_density_of_states_microvolt_per_K": {"300 K": -221, "600 K": -44, "900 K": -9}, "undoped_conductivity_over_relaxation_time_1e18_per_ohm_m_s": {"300 K": 0.0073, "600 K": 0.52, "900 K": 2.7}, "undoped_carriers_of_each_sign_per_cm3": {"300 K": 1.4e+17, "600 K": 1.1e+19, "900 K": 6e+19}, "fermi_level_above_the_conduction_band_bottom_eV": {"300 K": [-0.12, -0.06, 0.01, 0.13], "600 K": [-0.17, -0.15, -0.05, 0.1], "900 K": [-0.18, -0.18, -0.12, 0.06]}, "conductivity_mass_in_electron_masses": {"300 K": [0.82, 0.82, 0.85, 0.91], "600 K": [0.92, 0.92, 0.92, 0.98], "900 K": [1.0, 1.0, 1.0, 1.1]}, "seebeck_mass_in_electron_masses": {"300 K": [2.5, 2.5, 2.6, 3.2], "600 K": [2.9, 2.9, 2.9, 3.1], "900 K": [3.0, 3.0, 3.0, 3.1]}, "highest_power_factor_over_relaxation_time_1e10_W_per_m_K2_s": {"300 K": 25, "600 K": 67, "900 K": 96}, "doping_at_that_power_factor_per_cm3": {"300 K": 1e+21, "600 K": 1e+21, "900 K": 1e+21}, "seebeck_coefficient_at_that_power_factor_microvolt_per_K": {"300 K": -89, "600 K": -153, "900 K": -193}, "with_a_coefficient_of_at_least_100_microvolt_per_K": {"highest_power_factor_over_relaxation_time_1e10_W_per_m_K2_s": {"300 K": 25}, "doping_at_that_power_factor_per_cm3": {"300 K": 8e+20}, "seebeck_coefficient_at_that_power_factor_microvolt_per_K": {"300 K": -102}}, "gap_of_these_bands_eV": 0.34}, "ground_state": {"method": "r²SCAN", "program": "dft", "energy_above_hull_meV_per_atom": 24, "magnetic_order": "none"}, "notes_on_the_results": {"notes": ["The undoped crystal's own electrons and holes change the coefficient by 10 μV/K or more up to 10¹⁸ per cm³ at 300 K, up to 10¹⁹ at 600 K and up to 10²⁰ at 900 K, and the second set's often at heavier doping and lower temperature too. Those values hang on the gap, and on giving electrons and holes the same relaxation time. r²SCAN usually makes a gap too narrow. HSE06 gives these bands a gap of 0.91 eV.", "The bands have a gap of 0.34 eV, against a gap of 0.49 eV without spin–orbit coupling.", "Within 0.3 eV of their bottom, the conduction bands have minima at a point near k = (0.86, 0, 0) (6 valleys), at X (3 valleys, shared by 2 bands, 0.14 eV higher) and at L (4 valleys, 0.27 eV higher). Here k is in the reciprocal axes of the conventional cell. Valleys with a barrier of under 15 meV between them count as one.", "The highest power factor is sought among the dopings of 10¹⁷ to 10²¹ per cm³ that give the coefficient the carriers' own sign, and leave the Fermi level within 0.5 eV of the gap. At 300, 600 and 900 K it is still rising at one of those limits. At 300 K its coefficient is under 100 μV/K in size, so the carriers' own conduction of heat would leave a poor thermoelectric.", "The remaining notes are on the crystal's structure and ground state.", "In r²SCAN, a gap as narrow as this crystal's is often half the real one, or less."]}, "run_times": {"this_property": ["r²SCAN+SOC single point with band energies, 4 runs (14 atoms, 4×4×4 k-mesh): from 8 s (bands at 3 k-points) to 22 s (bands at 76 k-points) on 16 vCPUs (AMD EPYC), summing to 54 s.", "BoltzTraP2, band interpolation and Boltzmann transport (14 atoms, 13 bands, 76 irreducible k-points): 7 s on 4 vCPUs (Intel Xeon).", "BoltzTraP2, band interpolation and search for valleys (14 atoms, 13 bands, 76 irreducible k-points): 6 s on 4 vCPUs (Intel Xeon).", "Together these used 15 vCPU-minutes."]}}